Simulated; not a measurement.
{"formula": "LiMgPtGe", "space_group": "F-43m", "property": "optical response and colour of a metal", "method": {"name": "r²SCAN", "program": "dft", "known_error": "In our tests on 21 metals, its reflectance near 633 nm missed the measured one by 4 percentage points in the median, but by 19 to 28 in copper, TiN and AuAl₂, and in an earlier test by 38 in VN."}, "notes": ["The spectrum is that of independent particles, without local fields or spin–orbit coupling. The free electrons' damping isn't calculated, but taken as 0.1 eV. The transitions between bands are smeared by 0.1 eV, and their lifetimes, which would smooth peaks and dips, are left out.", "A reflectance is a flat surface's at normal incidence, and the colour is that of its mirror reflection in daylight. They and ε are means over polarisations. The film is free-standing and has that mean ε, and the sunlight is AM1.5G. The sphere is far smaller than the wavelength, and a value for a range is a mean over photon energy. The dip is the lowest clear local minimum from 390 to 750 nm, and its place is only rough.", "The lowest plasmon is taken as the first energy at which ε₁ rises through zero with an ε₂ under 2, or under 5 if that zero is sharp. The strongest peak of energy loss can lie far higher."], "values": {"unscreened_plasma_energy_of_free_electrons_eV": 6.44, "lowest_plasmon_eV": 2.11, "interband_onset_eV": null, "width_of_clear_window_above_plasmon_eV": 0.0, "reflectance_percent": {"450 nm": 33, "550 nm": 12, "633 nm": 51, "650 nm": 59}, "permittivity_at_633_nm": {"ε1": -2.5, "ε2": 2.6}, "dip_in_reflectance": {"wavelength_nm": 560, "reflectance_percent": 12}, "interband_ε2": {"0.5 eV": 13, "0.75 eV": 20, "1 eV": 11, "1.25 eV": 5.3, "1.5 eV": 3.5, "2 eV": 2.0, "3 eV": 10, "5 eV": 8.3}, "plasmonic_quality_−ε1/ε2_at_633_nm": 0.97, "colour_CIELAB": {"L*": 53, "a*": 37, "b*": -17, "C*": 41}, "sunlight_absorbed_by_an_opaque_piece_percent": 38, "daylight_through_a_10_nm_film_percent": 75, "absorption_of_a_small_sphere_in_water_um2_per_um3": {"400 to 700 nm": 23, "700 to 1350 nm": 7.2}, "mean_interband_ε2_from_800_to_2500_nm": 11}, "structure": {"cell": {"a": 6.196}, "sites": [["Li", "4a", 0, 0, 0], ["Mg", "4c", 0.25, 0.25, 0.25], ["Pt", "4b", 0.5, 0.5, 0.5], ["Ge", "4d", 0.75, 0.75, 0.75]], "relaxed_in": "r²SCAN", "starting_structure": "a calculated one from the Open Quantum Materials Database"}, "ground_state": {"method": "r²SCAN", "program": "dft", "energy_above_hull_meV_per_atom": 0, "magnetic_order": "none"}, "notes_on_the_results": {"notes": ["With the transitions between bands, the lowest plasmon lies at 2.11 eV, where the mean ε₁ rises through zero and ε₂, with the free electrons' part, is 2.3. With such a loss a zero counts only if its width is under a fifth of its energy, and this one's width is 0.28 eV, which depends on the assumed damping.", "Up to 8 eV, the mean ε₂ of the transitions between bands has local peaks of 22 at 0.8 eV, 14 at 4.2 eV and 10 at 7.2 eV. It is already over 1 at 0.3 eV, the lowest energy that is looked at, so no onset is given. It is over 1 at the plasmon, so no clear window, in which it would stay under 1, opens there.", "Between 0.5 and 5 eV, a small sphere of it in water absorbs with its most prominent peak at 1.92 eV, where its cross-section for each volume is 74 μm² per μm³ and ε is −3.2 + 2.7i. The sphere's plasmon needs ε₁ near −3.5 and a small ε₂."]}, "run_times": {"this_property": ["r²SCAN single point with independent-particle optics (4 atoms, 1,024 k-points, 47 bands, k·p interpolation between the k-points): 25 s on 4 vCPUs (Intel Xeon)."]}}